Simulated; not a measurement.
{"formula": "LiInSe2", "space_group": "I-42d", "property": "electronic permittivity and Born charges", "method": {"name": "HSE06 perturbation theory, with the ions held, on the structure from r²SCAN+rVV10", "program": "dft", "known_error": "In our tests of HSE06 on 19 crystals without moments, the electronic permittivity was typically 2% from the measured one, and at worst 35% too low."}, "notes": ["The indices and the reflectance, at normal incidence, hold well below the gap and above the vibrations, and the polarisability is by Clausius and Mossotti's relation. A single permittivity is a mean over directions, and the single index and the reflectance follow from the mean electronic permittivity. The principal indices are listed lowest first, and the birefringence is their spread.", "Tensors have x along a and y in the plane of a and b, and a Born tensor is that of the atom at its site's listed position, with a row for each direction of the field.", "The structure's stability wasn't tested in HSE06.", "The remaining notes are on the crystal's structure and ground state.", "The gap in r²SCAN+rVV10 is typically 20 to 30% too narrow, by our tests."], "structure": {"cell": {"a": 5.948, "c": 11.687}, "sites": [["Li", "4a", 0, 0, 0], ["In", "4b", 0, 0, 0.5], ["Se", "8d", 0.241, 0.25, 0.125]], "relaxed_in": "r²SCAN+rVV10", "starting_structure": "a calculated one from the Materials Project"}, "values": {"electronic_permittivity": 5.23, "refractive_index": 2.29, "principal_refractive_indices": [2.265, 2.265, 2.331], "birefringence": 0.066, "reflectance_below_the_gap": 0.153, "electronic_polarisability_Å3_per_formula_unit": 14.4, "electronic_permittivity_tensor": [[5.13, 0, 0], [0, 5.13, 0], [0, 0, 5.44]], "born_charges_e": [{"site": "Li", "mean": 1.02, "tensor": [[1.08, 0.2, 0], [-0.2, 1.08, 0], [0, 0, 0.89]]}, {"site": "In", "mean": 2.75, "tensor": [[2.6, -0.57, 0], [0.57, 2.6, 0], [0, 0, 3.04]]}, {"site": "Se", "mean": -1.88, "tensor": [[-1.7, 0, 0], [0, -1.99, 0.45], [0, 0.41, -1.97]]}]}, "measured": ["Measured on LiInSe2 (Pna21): refractive index 2.2977 (single crystal, at 1000 nm, least principal value, as-grown crystal, n_X).", "Measured on LiInSe2 (Pna21): refractive index 2.2566 (single crystal, at 10000 nm, greatest principal value, as-grown crystal, n_Z).", "Measured on LiInSe2 (Pna21): refractive index 2.5228 (single crystal, at 500 nm, least principal value, as-grown crystal, n_X)."], "ground_state": {"method": "r²SCAN+rVV10", "program": "dft", "energy_above_hull_meV_per_atom": 0, "magnetic_order": "none"}, "run_times": {"this_property": ["HSE06 single point (8 atoms, 3×3×3 k-mesh): 13 s on 16 vCPUs (AMD EPYC).", "HSE06 DFPT permittivity and Born charges with their ground state (8 atoms, 3×3×3 k-mesh, further k-points of its own for the field's response): 88 s on 16 vCPUs (AMD EPYC).", "Together these used 27 vCPU-minutes."]}}